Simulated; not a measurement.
{"formula": "Ni5Se8", "space_group": "F-43m", "property": "magnetic ground state among collinear orders", "method": {"name": "r²SCAN", "program": "dft", "known_error": "On metals of V to Ni other than oxides and halides in our tests, it told rightly whether a magnet has a net moment or is an antiferromagnet in 82 of 96, made strong magnets' net moments 14% too large on average, and gave moments to 13 of 22 that have no magnetic order. Its competing phases and elements may have used any of our builds. Put on one zero, their energies agreed within 0.13 meV per atom in nine of ten, but about one magnetic run in fifty ended in another state."}, "structure": {"cell": {"a": 9.891}, "sites": [["Ni", "4a", 0, 0, 0], ["Ni", "16e", 0.3778, 0.3778, 0.3778], ["Se", "16e", 0.1339, 0.1339, 0.1339], ["Se", "16e", 0.6164, 0.6164, 0.6164]], "relaxed_in": "r²SCAN", "starting_structure": "a calculated one from the Alexandria database"}, "values": {"magnetic_order": "none", "kind_of_order_is_decided_in_this_method": true, "net_moment_μB_per_formula_unit": 0.0}, "ground_state": {"method": "r²SCAN", "program": "dft", "energy_above_hull_meV_per_atom": 13}, "notes_on_the_results": {"notes": ["Weak moments appear on a coarse mesh of k-points, but not on the finest."]}}